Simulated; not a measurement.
{"series": "C54 TiSi2(001) | 4 atomic planes of Ti(0001) | another conductor", "what_changes": "that conductor, and with it the match of the lattices", "about": "These values are gathered from the members' own records, and the series may have further members that aren't given here. A pair of members is compared in the methods that have both. The methods disagree on it if two put it in opposite orders, each by more than any stated margin, and it's otherwise too close to tell if one is within that margin. Signs are counted likewise. A percentage is null where the mean size is within the margin. Agreement between methods doesn't show that they're right.", "quantities": [{"quantity": "the specific resistance at 300 K, in fΩ m²", "methods_and_checks": ["Landauer transmission at zero bias between perfect leads, by plane-wave DFT, with every method on one structure. The value is 1/G − (1/G₁ + 1/G₂)/2, where G₁ and G₂ are the ballistic conductances of the two leads alone. This method missed its lab check. On sharp joins of 27 pairs of elemental metals, the main method differed from the resistances measured in cold, mostly sputtered multilayers by a factor of 1.8 on average, with 16 too high, and several off by over threefold. A magnet counted by a quarter of the sum of its two spins' resistances. Without the 4 pairs that mix most in those samples the mean factor was 1.6. Where two pairs' measurements differ by over 75%, it ordered them rightly 83% of the time. Through a layer of h-BN it was many orders of magnitude under the one measurement, whose transferred sheet may not have been in clean contact. We found no usable measurement for a conducting liner, a residue or a compound's join."], "members": [{"member": "C54 TiSi2(001)", "note": "7:19:7 cells of TiSi2:Ti:TiSi2, with their closest rows 11° apart and strains of up to 1.2%. r²SCAN's resistance is with spin, and with moments of up to 0.6 μB at or near the film. Without spin the same structure has 3.75 fΩ m² (12% less). PBEsol and LDA lost those moments, which may be an artefact of r²SCAN, so the value without spin is the one to compare across methods. In PBEsol and LDA: some or all of the moments that the run started with faded. The largest moment between the leads is 0.6 μB in r²SCAN, 0.0 μB in PBEsol and 0.0 μB in LDA. Other forms, in r²SCAN: 4.44 (0.01 J/m² higher).", "r²SCAN": 4.25, "PBEsol": 3.65, "LDA": 3.63}, {"member": "Mo(110)", "note": "7:19:21 cells of TiSi2:Ti:Mo, with their closest rows 11° and 0° apart and strains of up to 2.9%. r²SCAN's resistance is with spin, and with moments of up to 0.7 μB at or near the film. Without spin the same structure has 4.37 fΩ m² (3% more). PBEsol and LDA lost those moments, which may be an artefact of r²SCAN, so the value without spin is the one to compare across methods. In PBEsol and LDA: some or all of the moments that the run started with faded. The largest moment between the leads is 0.7 μB in r²SCAN, 0.0 μB in PBEsol and 0.0 μB in LDA.", "r²SCAN": 4.24, "PBEsol": 3.99, "LDA": 3.9}], "agreement": {"margin": 0.02, "all methods": {"on_each_member's_sign": {"agree": 2, "disagree": 0}, "on_each_pair's_order": {"agree": 0, "disagree": 0, "too_close_to_tell": 1}}, "PBEsol against r²SCAN": {"on_each_member's_sign": {"agree": 2, "disagree": 0}, "on_each_pair's_order": {"agree": 0, "disagree": 0, "too_close_to_tell": 1}, "mean_difference": -0.425, "mean_absolute_difference_as_percent_of_the_mean_size": 10.0, "mean_absolute_difference_in_changes_between_members_as_percent_of_their_mean_size": null}, "LDA against r²SCAN": {"on_each_member's_sign": {"agree": 2, "disagree": 0}, "on_each_pair's_order": {"agree": 0, "disagree": 0, "too_close_to_tell": 1}, "mean_difference": -0.48, "mean_absolute_difference_as_percent_of_the_mean_size": 11.3, "mean_absolute_difference_in_changes_between_members_as_percent_of_their_mean_size": null}}}, {"quantity": "the work of adhesion (the least, where several interfaces were parted), in J/m²", "methods_and_checks": ["Plane-wave DFT, at 0 K, with the other methods as single points. Works of adhesion missed our lab check, on 12 similar pairs, nearly all with Cu. Clean cells at 0 K differed from the measurements, most of which were made hot, by 99% of their size on average (10 too high)."], "members": [{"member": "C54 TiSi2(001)", "note": "7:19:7 cells of TiSi2:Ti:TiSi2, with their closest rows 11° apart and strains of up to 1.2%.", "r²SCAN": 3.73, "PBEsol": 3.99, "RPBE": 3.26}, {"member": "Mo(110)", "note": "7:19:21 cells of TiSi2:Ti:Mo, with their closest rows 11° and 0° apart and strains of up to 2.9%.", "r²SCAN": 3.78, "PBEsol": 4.04, "RPBE": 3.28}], "agreement": {"margin": 0.05, "all methods": {"on_each_member's_sign": {"agree": 2, "disagree": 0}, "on_each_pair's_order": {"agree": 0, "disagree": 0, "too_close_to_tell": 1}}, "PBEsol against r²SCAN": {"on_each_member's_sign": {"agree": 2, "disagree": 0}, "on_each_pair's_order": {"agree": 0, "disagree": 0, "too_close_to_tell": 1}, "mean_difference": 0.26, "mean_absolute_difference_as_percent_of_the_mean_size": 6.9, "mean_absolute_difference_in_changes_between_members_as_percent_of_their_mean_size": null}, "RPBE against r²SCAN": {"on_each_member's_sign": {"agree": 2, "disagree": 0}, "on_each_pair's_order": {"agree": 0, "disagree": 0, "too_close_to_tell": 1}, "mean_difference": -0.485, "mean_absolute_difference_as_percent_of_the_mean_size": 12.9, "mean_absolute_difference_in_changes_between_members_as_percent_of_their_mean_size": null}}}]}